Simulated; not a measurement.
{"formula": "ZnMn5Cl12", "space_group": "C2/m", "property": "magnetic ordering temperature, exchange couplings and magnons", "method": {"name": "r²SCAN+U+rVV10 (U = 1.7 eV on Mn) fit to collinear orders' energies, with a classical Monte Carlo", "program": "The DFT code and UppASD 6.0.2", "known_error": "On oxides and fluorides with a U it was mostly too low, and came within a quarter of the measured ordering temperature for 7 of 9 in our first test but only 1 of 11 in a second, where it gave 0.1 to 2 times the measured one, and it was far too high for a ferromagnetic iodide."}, "notes": ["These values belong to the calculated collinear order, which may well not be the real one, and another order would have others.", "The couplings are from the energies of collinear orders, with the relaxed crystal held. 36 runs were made, in cells of up to 36 atoms. The k-meshes have 12 to 32 points.", "The model leaves out anisotropy, which can hold a collinear order against a small gain.", "The Curie–Weiss temperature is much rougher than an ordering temperature, and can have the wrong sign where couplings compete.", "A coupling's neighbours are the number of such pairs that an atom of its first site has, on average.", "With the same couplings, quantum spins S would have mean-field and Curie–Weiss temperatures (S + 1)/S times as large as these classical ones.", "With a U the couplings and magnons may still be too strong. Classical spins order too low, which can hide that in the temperature.", "An element's sites are numbered as they come in the structure.", "The remaining notes are on the crystal's structure and ground state.", "In our tests on five chlorides and bromides, the gap in r²SCAN with a U was up to 1.5 eV too narrow.", "r²SCAN+U+rVV10 can choose the wrong magnetic order, or give one to a crystal that really has none."], "caution": "Some of these results are doubtful; see the notes after them.", "values": {"curie_temperature_K": null, "mean_field_temperature_K": null, "curie_weiss_temperature_K": 2.5, "model_keeps_the_order": false, "magnon_bandwidth_meV": null, "mean_spins_with_what_they_induce_μB": {"Mn1": 5.0, "Mn2": 5.0, "Mn3": 5.0}, "chief_couplings": [{"pair": "Mn1–Mn3", "distance_Å": 3.66, "neighbours": 2, "spins": "parallel", "J_meV": 0.44}, {"pair": "Mn1–Mn3", "distance_Å": 3.66, "neighbours": 4, "spins": "parallel", "J_meV": 0.42}, {"pair": "Mn1–Mn3", "distance_Å": 7.33, "neighbours": 4, "spins": "parallel", "J_meV": -0.3}, {"pair": "Mn2–Mn2", "distance_Å": 3.66, "neighbours": 1, "spins": "parallel", "J_meV": 0.39}, {"pair": "Mn2–Mn2", "distance_Å": 3.66, "neighbours": 2, "spins": "parallel", "J_meV": 0.2}, {"pair": "Mn2–Mn2", "distance_Å": 7.33, "neighbours": 2, "spins": "parallel", "J_meV": -0.37}, {"pair": "Mn3–Mn3", "distance_Å": 3.66, "neighbours": 2, "spins": "parallel", "J_meV": 0.36}, {"pair": "Mn3–Mn3", "distance_Å": 3.66, "neighbours": 1, "spins": "parallel", "J_meV": 0.32}, {"pair": "Mn3–Mn3", "distance_Å": 7.33, "neighbours": 2, "spins": "parallel", "J_meV": -0.23}, {"pair": "Mn2–Mn3", "distance_Å": 6.18, "neighbours": 2, "spins": "opposed", "J_meV": -0.09}]}, "structure": {"cell": {"a": 6.347, "b": 10.994, "c": 11.812, "beta": 79.68}, "sites": [["Zn", "2a", 0, 0, 0], ["Mn", "2d", 0, 0.5, 0.5], ["Mn", "4g", 0, 0.3333, 0], ["Mn", "4h", 0, 0.1667, 0.5], ["Cl", "4i", 0.2072, 0, 0.3793], ["Cl", "4i", 0.3635, 0, 0.8821], ["Cl", "8j", 0.1228, 0.1621, 0.1179], ["Cl", "8j", 0.2068, 0.3332, 0.3792]], "relaxed_in": "r²SCAN+U+rVV10 (U = 1.7 eV on Mn)", "starting_structure": "a guess, made by putting other elements into another crystal's structure, and relaxing or resizing it with learned potentials"}, "ground_state": {"method": "r²SCAN+U+rVV10", "program": "dft", "energy_above_hull_meV_per_atom": 5, "magnetic_order": "ferrimagnetic", "kind_of_order_is_decided_in_this_method": false}, "notes_on_the_results": {"notes": ["They are fitted to E = −Σ J e·e over pairs of unit vectors, so a positive J favours parallel spins. There are 21 couplings, out to 7.3 Å, which take in those of longer bonds. Of the couplings, 11 are too small to tell from none, and taken as none. The fit has no separate term for 3 bonds within that reach, the shortest at 7.33 Å, so their couplings are either missing or taken in by others. The fit misses the energies by 0.07 meV per spin, where those energies span 1.5 meV per spin. So large a misfit could hide weak couplings that matter, so the results are rough.", "All of one atom's couplings add up to: Mn1 +1.39, Mn2 +0.23, Mn3 +1.46 meV. In such a sum each counts as positive where it favours this order. In the model, parallel spins lie 0.15 meV per spin above this order, with the structure held.", "Cooled in UppASD, the model ends in a spiral or canted state, 0.47 meV per spin below this order. That gain is 49.7% of the cooled state's energy. In that state the Mn1–Mn3 pairs at 7.33 Å that are parallel in this order have a mean cosine of −0.73, and the Mn2–Mn2 pairs at 7.33 Å that are parallel in this order have a mean cosine of −0.74.", "In a classical Monte Carlo (UppASD) the cooled state orders at 4.5 K, against 8.4 K in mean field. Since that state isn't the collinear order that was calculated, neither of its temperatures is given as a value. In a ferrimagnet the Curie–Weiss temperature describes only the susceptibility far above the transition, and says little about the transition itself.", "The remaining notes are on the crystal's structure and ground state.", "The magnetic order is undecided, since the lowest states are too close to rank with confidence.", "The gap depends on the order: in r²SCAN+U+rVV10 and on the same k-points, another state, with opposed spins and no net moment, has a gap that is 0.40 eV wider."]}, "run_times": {"this_property": ["r²SCAN+U+rVV10 single point, 36 runs (spin-polarised): from 8 s (18 atoms, 32 k-points) to 55 s (36 atoms, 16 k-points) on 16 vCPUs (Intel Xeon), summing to 14 min.", "UppASD, classical Heisenberg Monte Carlo temperature scan with the model's ground state (5 spins and 24 couplings per cell, supercells of some thousands of spins): 60 s on 16 vCPUs (AMD EPYC).", "Together these used 4.0 vCPU-hours."]}}